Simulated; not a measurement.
{"formula": "CuCdGaS3", "space_group": "Cm", "property": "point defect", "of": {"defect": "Li on Cd's site"}, "method": {"name": "HSE06 supercell at one k-point, with the atoms held where r²SCAN left them after a search in PBEsol, and corrected for its size", "program": "VASP 6.6.1, with our DFT code for the band gap and the permittivities, our DFT code for the step to the valence-band top, and pydefect 0.10.1 for the correction", "known_error": "Only two deep acceptors' levels were checked, which were 0.06 and 0.13 eV deeper than measured. Any check of this hybrid's levels against measurement, here or in the notes, used r²SCAN's step from the supercell's highest filled level to the valence-band top. None was repeated with the hybrid's own step, which is used here. That step is calculated in our DFT code, and is taken to be the same in VASP."}, "notes": ["Charges from +1 to −1 were calculated, in a supercell of 48 atoms whose images lie 9.5 Å apart. There, at one mean-value k-point, away from Γ, VASP relaxed eight defect structures with PBEsol, and then, with r²SCAN, the best at each charge that the defect held. A relaxation stops, often at its first step in the second functional, once it is predicted to gain under 4 meV more in the first or 8 meV in the second, and that gain is counted. One that runs out of steps may have up to 50 meV left. The size correction (after Kumagai and Oba) uses a static permittivity of 9.8 to 11.1 by axis.", "Only the nearest neighbours are listed, so longer bonds may be left out.", "A shallow level's depth isn't the hybrid's own, since the model takes its mass and permittivity from the study in r²SCAN.", "The remaining notes are on the crystal's structure and ground state.", "r²SCAN puts Cu's and Ag's filled d levels too high, so such a compound's gap is typically 0.6 to 1.1 eV too narrow, and can close."], "structure": {"cell": {"a": 12.859, "b": 3.847, "c": 5.548, "beta": 115.39}, "sites": [["Cu", "2a", 0, 0, 0], ["Cd", "2a", 0.3315, 0, 0.3166], ["Ga", "2a", 0.6579, 0, 0.6318], ["S", "2a", 0.1497, 0, 0.87], ["S", "2a", 0.5075, 0, 0.2279], ["S", "2a", 0.8307, 0, 0.6121]], "relaxed_in": "r²SCAN", "starting_structure": "a calculated one, made by putting other elements into a structure from the Materials Project or the Crystallography Open Database and relaxing it with the learned potential PET-OMat"}, "values": {"host_band_gap_eV": 1.42, "stable_charges": [0, -1], "transition_levels": [{"charges": "0/-1", "above_valence_band_eV": 0.07, "below_conduction_band_eV": 1.35, "kind": "shallow acceptor"}]}, "ground_state": {"method": "r²SCAN", "program": "our DFT code", "energy_above_hull_meV_per_atom": 28, "magnetic_order": "none"}, "notes_on_the_results": {"notes": ["VASP then ran HSE06 on two of the defect's structures and on the perfect cell, with the atoms held. Those are the states that were stable in r²SCAN or might become so, and the hybrid hasn't tested any other charge. The valence-band top is the perfect cell's highest level, moved by HSE06's own step from its k-point to the true top, and the gap of 1.4 eV is HSE06's by our DFT code. The step from the perfect cell's highest filled level to the valence-band top is 0.42 eV, by two HSE06 runs in our DFT code on r²SCAN's structures: the perfect supercell at its one k-point, and the crystal's own cell on a k-mesh. Having only one k-point shifts that level, usually downwards through the exact exchange, and counting the step from it cancels that error.", "As the Fermi level rises through the gap, the defect's charge goes from 0 to −1. (0/−1) is shallow: no deeper state of its hole was found, and a hydrogen-like model with a calculated band mass of 0.5 free-electron masses binds it by roughly 0.065 eV. No positive state was found to be stable in the gap.", "Counting from the valence-band top, the study from r²SCAN's energies, in the same gap, has (0/−1) shallow, about 0.065 eV from the valence-band top by a hydrogen-like model.", "At a charge of −1, it has 4 S at 2.41 to 2.50 Å, where Cd had 4 S at 2.51 to 2.58 Å."]}, "run_times": {"this_property": ["Our DFT code, r²SCAN single point (6 atoms, 64 k-points): 9 s on 4 vCPUs (AMD EPYC).", "Our DFT code, HSE06 single point with band energies (6 atoms, 135 k-points, bands at 1 k-point): 70 s on 16 vCPUs (AMD EPYC).", "Our DFT code, r²SCAN single point with band energies (6 atoms, 144 k-points, bands at 4 k-points): 10 s on 4 vCPUs (AMD EPYC).", "Our DFT code, r²SCAN DFPT Γ-point phonons, permittivity and Born charges with their ground state (6 atoms, 320 k-points, further k-points of its own for the field's response): 63 s on 16 vCPUs (AMD EPYC).", "pydefect, finite-size charge corrections, 11 runs: 2 to 3 s each on 4 vCPUs (AMD EPYC), summing to 28 s.", "Our DFT code, HSE06 single point of the perfect supercell for the step to the valence-band top (48 atoms, 1 k-point): 52 s on 16 vCPUs (Intel Xeon).", "Our DFT code, HSE06 single point with band edges for the step to the valence-band top (6 atoms, 175 k-points): 12 s on 16 vCPUs (Intel Xeon).", "Its runs, timed or not, include those on the perfect crystal, and the semilocal search for the defect's structures."]}}